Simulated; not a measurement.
{"material": "amorphous SiO₂/largely crystalline HfO₂ with an oxide layer of 50% Ac and 50% Tl, at 3.6×10¹⁴ cations/cm²", "family": "thinner and thicker dipole layers between amorphous silica and largely crystalline hafnia", "design": {"dopant": "Ac", "codopant": "Tl", "share": 50, "cations": 4}, "added_cations_1e14_per_cm2": {"Ac": 1.81, "Tl": 1.81}, "method": "Learned potentials made this structure. NEP89 quenched the two films, and PET-MAD relaxed them, and then, with every mass set to 25 u, melted the middle of the stack at 5000 K, held it at 3200 K for 4.5 ps, cooled it to 1400 K in 9 ps and then to 100 K, and relaxed it. r²SCAN at 500 eV (PAW, Γ point, dipole correction) then relaxed it for up to 12 steps, towards 0.12 eV/Å. Atoms tagged 0 stayed where the potentials put them, and those tagged 2 moved as one body. The undoped stacks' and crystalline oxides' values were calculated beforehand in the DFT code, with the same PAW files. A threshold shift is the vacuum step of a blank, which is the same stack with a layer of HfO₂, less this stack's. The blank's layer has as many cations as this one. What HSE06 adds to the blank is taken from a blank with eight. No cell was tested for whether bonds still join the silica to the hafnia.", "check_against_measurements": "At this dose the method failed its check. With La, Al and Y, mean shifts from the blank were 0.165 V off, where predicting no shift gives 0.166, though the three came out in the measured order. From the stack with no layer, which wasn't the check's zero, they were 0.05 V off. The measured values were interpolated or scaled from other doses, and the other elements and quantities are unchecked at this one. No measured shift was compared for Ac. No measured shift was compared for Tl.", "limits": "There is no silicon channel, gate metal or fixed charge, and the layer was put at the interface by hand. The potentials have no explicit long-range electrostatics. PET-MAD's energies favour large dipoles more than r²SCAN's do, so it probably exaggerates differences between layers. The slab's free faces can set its gap. The melt's height is fixed by an assumed volume for each oxide, which the added thickness mostly repeats.", "note": "This is one small glass. Its step scatters from glass to glass by 0.6 to 1.2 V, depending on the layer, so only the mean of many is a prediction. A state's shares are as the DFT code divides it among the atoms, and another division would give other shares.", "zero_of_the_shifts": "The blank only adds HfO₂ to HfO₂, which should shift nothing, yet its vacuum step lies 0.21 ± 0.05 V from that of the stack with no layer, for an unknown cause. So the zero of these shifts is unsure by about that much, and those from the blank were mostly more negative than the measured ones.", "threshold_shift_of_all_cells_V": {"mean": -0.551, "standard_error": 0.073, "cells": 127, "mean_from_the_stack_with_no_layer": -0.332}, "r2SCAN": {"vacuum_step_hafnia_less_silica_eV": -0.791, "slab_gap_eV": 4.156, "highest_filled_state_shares": {"O": 0.68, "Si": 0.02, "Hf": 0.03, "Tl": 0.26, "Ac": 0.01}, "lowest_empty_state_shares": {"O": 0.4, "Si": 0.0, "Hf": 0.58, "Tl": 0.01, "Ac": 0.01}, "threshold_shift_V": -0.583, "largest_force_left_eV_per_angstrom": 0.256, "dopants": {"Ac": {"effective_coordination_number": 4.71, "oxygen_bond_angstrom": 2.458, "share_of_its_oxygens_on_Si": 0.38, "share_of_its_oxygens_on_Hf": 0.62}, "Tl": {"effective_coordination_number": 3.44, "oxygen_bond_angstrom": 2.621, "share_of_its_oxygens_on_Si": 0.57, "share_of_its_oxygens_on_Hf": 0.57}}, "Si_O_Si_bridges": 45, "oxygens_on_one_Si": 6, "O_O_bonds": 0}, "structure_from_the_learned_potentials": {"cell_angstrom": [10.5, 10.5, 28.0], "elements": "O O O O Si O Si O O O O O Si O O Si Si Si O Si Si O O O Si O Si O O Si O O O Si O O O O O Si Si O O Si O O O O O Si Si O O O O O O Si Si O Si O O O Si Si O O Si O O Si O Hf Hf O O O O O O O O O O O O Hf O O Hf Hf O O O Hf Hf O O Hf O Hf Hf O Hf Hf Hf Hf O O Hf O Hf O O O O O O O O O O Hf O O O O Hf Hf Hf Hf O O O O Hf O Hf O O Hf O O O O O Tl Ac Tl Ac O", "tags": "01001111001000010100011011110001001000001110110010001011111100011010110121211222221112211222122211121112112111222212111121112122211212222221211111111111", "positions_angstrom": [[7.958, 3.794, 7.739], [6.368, 8.949, 10.128], [5.118, 6.359, 5.439], [9.864, 5.05, 6.188], [2.991, 9.503, 9.672], [0.835, 2.641, 9.877], [3.078, 4.165, 11.269], [8.088, 0.927, 10.161], [9.252, 0.925, 7.89], [0.346, 1.408, 5.757], [4.599, 3.887, 11.775], [6.62, 9.999, 7.753], [1.799, 3.466, 8.701], [5.679, 4.941, 7.528], [5.818, 0.955, 5.58], [10.193, 7.934, 12.57], [1.825, 1.175, 6.435], [6.273, 9.214, 11.759], [1.164, 7.209, 6.646], [4.845, 2.131, 6.13], [5.746, 4.946, 5.895], [6.361, 3.69, 9.793], [8.976, 1.607, 12.732], [1.703, 10.051, 6.44], [1.049, 1.161, 10.531], [4.986, 0.692, 18.921], [6.709, 6.56, 11.227], [6.946, 5.092, 11.934], [5.318, 7.782, 7.768], [0.31, 5.913, 7.22], [3.46, 8.271, 6.094], [2.08, 3.425, 12.253], [8.858, 8.914, 8.919], [5.643, 9.071, 8.702], [3.088, 8.347, 10.799], [2.117, 8.838, 8.519], [7.311, 4.863, 5.43], [4.976, 3.59, 5.378], [1.847, 2.175, 7.723], [2.095, 8.552, 6.92], [9.172, 7.424, 9.541], [1.144, 7.92, 13.277], [2.211, 9.877, 15.472], [9.296, 1.217, 6.261], [4.979, 4.166, 18.937], [3.069, 3.795, 9.634], [4.357, 10.012, 9.02], [9.771, 6.56, 8.245], [7.807, 6.651, 10.012], [6.4, 3.652, 8.212], [5.002, 7.804, 6.168], [8.697, 2.614, 5.685], [10.074, 7.589, 10.928], [8.28, 0.032, 5.711], [10.491, 0.091, 9.971], [10.477, 0.947, 14.615], [2.744, 5.767, 11.273], [9.076, 0.023, 9.199], [7.729, 1.2, 11.716], [3.824, 7.452, 13.085], [6.719, 10.214, 6.116], [3.318, 1.574, 5.857], [5.481, 2.404, 7.641], [0.929, 0.991, 12.166], [10.18, 0.532, 13.102], [8.514, 4.124, 6.242], [2.468, 0.388, 10.338], [6.064, 8.851, 5.491], [6.135, 3.785, 11.373], [7.321, 10.293, 12.308], [1.253, 4.799, 7.952], [3.739, 7.007, 11.569], [6.356, 2.409, 20.798], [1.129, 0.694, 16.564], [7.821, 2.407, 22.19], [9.786, 6.141, 16.455], [7.264, 5.6, 17.974], [1.103, 5.91, 20.801], [1.104, 9.414, 20.798], [1.106, 2.413, 20.807], [9.079, 9.423, 20.6], [3.867, 7.663, 22.557], [7.938, 0.342, 18.222], [5.06, 7.62, 18.987], [7.082, 6.936, 15.46], [6.673, 4.155, 22.62], [3.83, 9.424, 20.601], [9.148, 6.035, 18.437], [4.85, 5.853, 16.881], [3.866, 4.161, 22.567], [5.243, 7.658, 21.091], [7.826, 5.906, 22.189], [7.466, 4.039, 15.544], [1.428, 7.662, 22.61], [9.082, 2.41, 20.608], [5.237, 0.66, 21.09], [6.108, 4.162, 17.138], [2.217, 2.341, 16.541], [7.238, 2.708, 17.976], [10.487, 0.663, 21.092], [9.877, 2.175, 16.683], [6.315, 0.87, 17.193], [9.327, 9.405, 18.482], [6.679, 7.658, 22.616], [3.641, 5.872, 18.515], [8.778, 2.429, 15.045], [7.826, 9.411, 22.186], [3.409, 2.467, 18.224], [7.261, 1.206, 15.482], [9.879, 4.172, 18.888], [2.576, 5.91, 22.186], [6.353, 9.409, 20.801], [2.574, 2.411, 22.195], [9.113, 4.162, 22.564], [7.981, 7.979, 18.077], [1.422, 0.66, 22.619], [10.387, 0.72, 18.955], [2.501, 4.307, 18.299], [2.757, 7.688, 17.829], [9.659, 4.072, 14.218], [9.113, 0.659, 22.565], [10.365, 7.605, 18.981], [4.898, 9.846, 12.174], [6.293, 7.441, 17.17], [6.67, 0.66, 22.616], [2.528, 0.388, 18.121], [3.864, 0.663, 22.563], [1.425, 4.164, 22.622], [10.491, 7.662, 21.088], [9.091, 2.292, 18.525], [3.895, 9.406, 18.458], [10.49, 4.159, 21.096], [5.419, 9.4, 17.026], [9.08, 5.912, 20.604], [9.118, 7.664, 22.557], [3.833, 5.907, 20.604], [2.575, 9.414, 22.185], [3.831, 2.415, 20.609], [5.238, 4.156, 21.095], [5.136, 6.596, 10.773], [6.354, 5.906, 20.805], [8.573, 5.738, 14.911], [4.905, 2.457, 16.858], [6.738, 2.426, 11.99], [9.306, 6.878, 13.418], [6.842, 7.775, 12.291], [10.434, 9.444, 16.828], [1.999, 4.113, 14.786], [2.896, 9.686, 13.157], [10.27, 4.476, 11.802], [1.241, 7.69, 15.949], [9.767, 9.522, 12.768]]}, "structure_after_r2SCAN": {"cell_angstrom": [10.5, 10.5, 28.0], "elements": "O O O O Si O Si O O O O O Si O O Si Si Si O Si Si O O O Si O Si O O Si O O O Si O O O O O Si Si O O Si O O O O O Si Si O O O O O O Si Si O Si O O O Si Si O O Si O O Si O Hf Hf O O O O O O O O O O O O Hf O O Hf Hf O O O Hf Hf O O Hf O Hf Hf O Hf Hf Hf Hf O O Hf O Hf O O O O O O O O O O Hf O O O O Hf Hf Hf Hf O O O O Hf O Hf O O Hf O O O O O Tl Ac Tl Ac O", "tags": "01001111001000010100011011110001001000001110110010001011111100011010110121211222221112211222122211121112112111222212111121112122211212222221211111111111", "positions_angstrom": [[7.958, 3.794, 7.739], [6.366, 8.938, 10.12], [5.118, 6.359, 5.439], [9.864, 5.05, 6.188], [2.979, 9.525, 9.686], [0.817, 2.644, 9.847], [3.05, 4.196, 11.246], [7.935, 0.908, 10.018], [9.252, 0.925, 7.89], [0.346, 1.408, 5.757], [4.576, 3.909, 11.773], [6.62, 9.999, 7.753], [1.799, 3.466, 8.701], [5.679, 4.941, 7.528], [5.818, 0.955, 5.58], [10.185, 7.952, 12.423], [1.825, 1.175, 6.435], [6.199, 9.248, 11.737], [1.164, 7.209, 6.646], [4.845, 2.131, 6.13], [5.746, 4.946, 5.895], [6.359, 3.75, 9.797], [9.019, 1.546, 12.458], [1.703, 10.051, 6.44], [1.059, 1.168, 10.519], [4.457, 0.511, 18.277], [6.664, 6.633, 11.185], [6.903, 5.17, 11.966], [5.318, 7.782, 7.768], [0.31, 5.913, 7.22], [3.46, 8.271, 6.094], [1.996, 3.458, 12.156], [8.858, 8.914, 8.919], [5.643, 9.071, 8.702], [3.026, 8.386, 10.827], [2.117, 8.838, 8.519], [7.311, 4.863, 5.43], [4.976, 3.59, 5.378], [1.847, 2.175, 7.723], [2.095, 8.552, 6.92], [9.17, 7.418, 9.51], [1.092, 8.083, 13.201], [1.98, 9.571, 15.916], [9.296, 1.217, 6.261], [4.444, 3.971, 18.334], [3.076, 3.81, 9.611], [4.357, 10.012, 9.02], [9.771, 6.56, 8.245], [7.794, 6.672, 10.004], [6.4, 3.652, 8.212], [5.002, 7.804, 6.168], [8.697, 2.614, 5.685], [10.151, 7.53, 10.818], [8.28, 0.032, 5.711], [10.408, 0.156, 10.019], [10.308, 0.749, 14.443], [2.723, 5.797, 11.23], [9.043, 0.02, 9.183], [7.682, 1.208, 11.574], [3.854, 7.391, 13.089], [6.719, 10.214, 6.116], [3.318, 1.574, 5.857], [5.481, 2.404, 7.641], [1.018, 0.886, 12.144], [10.165, 0.423, 12.913], [8.514, 4.124, 6.242], [2.449, 0.467, 10.157], [6.064, 8.851, 5.491], [6.112, 3.832, 11.378], [7.218, 10.366, 12.247], [1.253, 4.799, 7.952], [3.692, 7.047, 11.55], [5.793, 2.254, 20.202], [0.537, 0.558, 16.51], [7.258, 2.251, 21.595], [9.137, 5.864, 15.973], [6.593, 5.459, 17.414], [0.54, 5.754, 20.205], [0.54, 9.258, 20.202], [0.543, 2.257, 20.212], [8.516, 9.267, 20.004], [3.304, 7.508, 21.961], [7.321, 0.241, 17.738], [4.5, 7.527, 18.337], [6.546, 6.709, 14.883], [6.11, 3.999, 22.024], [3.267, 9.268, 20.006], [8.468, 5.855, 17.892], [4.24, 5.689, 16.256], [3.302, 4.005, 21.972], [4.68, 7.502, 20.496], [7.263, 5.751, 21.594], [6.975, 3.883, 14.958], [0.865, 7.506, 22.014], [8.518, 2.255, 20.013], [4.674, 0.504, 20.494], [5.534, 4.028, 16.464], [1.761, 2.058, 16.066], [6.645, 2.597, 17.37], [9.924, 0.507, 20.497], [9.39, 2.148, 16.243], [5.761, 0.739, 16.603], [8.636, 9.229, 17.909], [6.116, 7.502, 22.02], [3.091, 5.698, 17.955], [8.35, 2.32, 14.579], [7.263, 9.255, 21.591], [2.954, 2.319, 17.756], [6.848, 1.052, 14.955], [9.262, 4.029, 18.34], [2.012, 5.754, 21.591], [5.79, 9.253, 20.206], [2.011, 2.255, 21.599], [8.55, 4.006, 21.968], [7.328, 7.836, 17.45], [0.858, 0.504, 22.023], [9.807, 0.566, 18.339], [1.953, 4.124, 17.759], [2.091, 7.422, 17.522], [9.231, 3.948, 13.764], [8.55, 0.503, 21.969], [9.723, 7.444, 18.36], [4.8, 9.841, 12.118], [5.657, 7.296, 16.525], [6.107, 0.504, 22.02], [1.94, 0.453, 18.053], [3.3, 0.507, 21.968], [0.862, 4.008, 22.026], [9.928, 7.507, 20.492], [8.443, 2.166, 17.984], [3.17, 9.287, 17.718], [9.926, 4.003, 20.5], [4.784, 9.272, 16.242], [8.517, 5.757, 20.008], [8.554, 7.508, 21.961], [3.27, 5.752, 20.008], [2.011, 9.258, 21.589], [3.267, 2.259, 20.014], [4.675, 4.0, 20.499], [5.099, 6.643, 10.738], [5.791, 5.75, 20.209], [8.074, 5.59, 14.303], [4.378, 2.294, 16.221], [6.786, 2.486, 11.967], [9.314, 6.882, 13.279], [6.817, 7.824, 12.27], [9.779, 9.352, 16.302], [1.424, 4.005, 14.75], [3.065, 9.555, 13.598], [10.246, 4.492, 11.549], [0.517, 7.455, 15.679], [9.616, 9.481, 12.478]]}, "run_times": ["melt and quench of 2 cells with the learned potential PET-MAD, 64 runs (152 atoms): 2,760 to 8,044 s each on 4 vCPUs (AMD EPYC).", "r²SCAN relaxation, 127 runs (152 atoms): 263 to 1,882 s each on 16 vCPUs (AMD EPYC, Intel Xeon).", "HSE06 single point, 4 runs (152 atoms): 665 to 1,235 s each on 16 vCPUs (AMD EPYC, Intel Xeon)."]}